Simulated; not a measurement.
{"formula": "BaSc2Te4", "space_group": "Pnma", "property": "point defect", "of": {"defect": "Ni on Sc's site", "site": ["Sc", "4c", 0.0561, 0.25, 0.3904]}, "method": {"name": "r²SCAN+rVV10 supercell at one k-point, searched from several starting structures in PBEsol, corrected for its size, and set against HSE06's band edges", "program": "VASP 6.6.1, with our DFT code for the band edges and the permittivity, and pydefect 0.10.1 for the correction", "known_error": "Twenty-nine levels of Ti to Cu, nearly all in tetrahedral semiconductors, were 0.2 eV from measured ones on average, but both in gaps of over 3.5 eV were 0.8 too high; formation energies were 0.5 eV off for Schottky and Frenkel pairs, nearly all in halides, and a like calculation of neutral oxygen vacancies was 0.8 eV off."}, "notes": ["Charges from +1 to −3 were calculated, in a supercell of 84 atoms whose images lie 12.9 Å apart. There, at one mean-value k-point, away from Γ, VASP relaxed 29 defect structures with PBEsol, and then, with r²SCAN+rVV10, the best at each charge that the defect held. A relaxation stops, often at its first step in the second functional, once it is predicted to gain under 4 meV more in the first or 8 meV in the second, and that gain is counted. One that runs out of steps may have up to 50 meV left. The size correction (after Kumagai and Oba) uses a static permittivity of 16 to 20 by axis. Of two sites it is on the one that is lowest at a charge of −1, by 0.10 eV in PBEsol. Its other charges were started only there, and on another site its levels may differ.", "Only the nearest neighbours are listed, so longer bonds may be left out.", "The remaining notes are on the crystal's structure and ground state.", "Without spin–orbit coupling, a narrow gap in r²SCAN+rVV10 of a compound of Sb, Te, Hg or Tl can be too wide as well as too narrow.", "With spin–orbit coupling a gap in r²SCAN+rVV10 is usually too narrow, so it needn't be nearer the real one than the gap without."], "caution": "Some of these results are doubtful; see the notes after them.", "values": {"stable_charges": null, "transition_levels": null, "formation_energy_with_fermi_level_at_valence_band_top_eV": null, "formation_energy_with_fermi_level_in_mid_gap_eV": null}, "structure": {"cell": {"a": 13.349, "b": 4.284, "c": 15.595}, "sites": [["Ba", "4c", 0.2374, 0.25, 0.1718], ["Sc", "4c", 0.0561, 0.25, 0.3904], ["Sc", "4c", 0.0804, 0.25, 0.9035], ["Te", "4c", 0.0882, 0.25, 0.5738], ["Te", "4c", 0.297, 0.25, 0.8502], ["Te", "4c", 0.3781, 0.25, 0.5264], ["Te", "4c", 0.4716, 0.25, 0.2845]], "relaxed_in": "r²SCAN+rVV10", "starting_structure": "a calculated one from the Materials Project"}, "ground_state": {"method": "r²SCAN+rVV10", "program": "our DFT code", "energy_above_hull_meV_per_atom": 0, "magnetic_order": "none"}, "notes_on_the_results": {"notes": ["The band edges are HSE06's, by our DFT code, 1.0 eV apart. Aligned by the mean electrostatic potential, HSE06's valence-band top lies 0.18 eV below r²SCAN+rVV10's, and its conduction-band bottom 0.20 eV above r²SCAN+rVV10's, whose gap is 0.65 eV with the supercell's settings. These values leave out spin–orbit coupling, which narrows the ground state's gap by 0.22 eV. Unless it is said below, a deep level stays put while those edges move, so its depth changes by that edge's shift.", "The defect's levels aren't settled, since at a charge of −3 a run didn't finish or didn't settle.", "The study goes on without counting those runs of the defect, so none of the numbers below is settled. That leaves no calculated state at a charge of −3, though one there may be stable. It may lie far lower, so any formation energy below may be far too high, and any charge beyond those that were calculated is a guess. As the Fermi level rises through the gap, the defect's charge goes from 0 to −1. (0/−1) isn't settled: at a charge of 0, a further hole may well be held like the one before it, but this method can't show by how much. It isn't known whether the defect can turn positive.", "At a charge of −1, with two unpaired electrons and 76% of the atoms' spin on one Ni, it has 6 Te at 2.75 to 2.89 Å, where Sc had 6 Te at 2.89 to 2.97 Å.", "Formation energy, not settled: 0.92 eV with the Fermi level in mid-gap (1.42 eV or less at the valence-band top and 0.40 eV at the conduction-band bottom), under the conditions of growth that favour the defect most, with chemical potentials, counted from the elements at 0 K, of −0.14 eV for Ni and −3.27 eV for Sc, in equilibrium with solid BaTe from the Materials Project, solid Ni₃Te₄ (structure by analogy) and solid NiTe₂ from the Materials Project.", "At a charge of −3 at least one starting structure didn't settle, or rearranged the whole cell, and is left out. Where Ni has a partly filled d or f shell, its levels are less sure, since r²SCAN misplaces such a shell.", "These further numbers aren't settled. By r²SCAN+rVV10's own states, at +1, 0, −1 and −2, (0/−1) lies 0.09 eV inside the valence band. A carrier in a wide orbital is counted from its band edge there, and moves with it from r²SCAN to HSE06. The energy of so spread a hole depends on the cell. At its one k-point, the perfect crystal's highest filled level lies 0.23 eV below the valence-band top.", "The remaining notes are on the crystal's structure and ground state.", "The ground state's band edges weren't searched for again with spin–orbit coupling, so its gap with that may be too wide."]}, "run_times": {"this_property": ["Our DFT code, r²SCAN single point, 2 runs (28 atoms): 23 s (12 k-points) and 91 s (60 k-points) on 4 vCPUs (Intel Xeon).", "Our DFT code, r²SCAN single point with band energies (28 atoms, 24 k-points, bands at 63 k-points): 4 s on one H100 GPU.", "Our DFT code, r²SCAN single point with band energies (28 atoms, 24 k-points, bands at 4 k-points): 67 s on 4 vCPUs (Intel Xeon Platinum 8375C).", "Our DFT code, HSE06 single point with band energies (28 atoms, 10 k-points, bands at 1 k-point): 4.8 min on 32 vCPUs (AMD EPYC).", "Our DFT code, r²SCAN single point with band energies (28 atoms, 24 k-points, bands at 4 k-points): 16 s on 16 vCPUs (AMD EPYC).", "Our DFT code, r²SCAN DFPT Γ-point phonons, permittivity and Born charges with their ground state (28 atoms, 60 k-points, further k-points of its own for the field's response): 9.6 min on 16 vCPUs (AMD EPYC).", "pydefect, finite-size charge corrections, 27 runs: 2 to 3 s each on 4 vCPUs, summing to 58 s.", "Its runs, timed or not, include those on the perfect crystal, and any on an element, but not those behind its hull of competing phases."]}}